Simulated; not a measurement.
{"step": "NO* → N* + O*", "face": "Co(0001)", "about": "Part of a network of reactions for the thermal atomic layer deposition of Co on itself. The slab was cut from the crystal at rev-vdW-DF2's lattice (a = 2.478, c = 4.003 Å), and is 6.0 Å thick, with its lowest 50% of atoms held. It's a magnet in rev-vdW-DF2, with up to 1.7 μB on an atom, and the learned potentials that proposed its structures take no spin. In rev-vdW-DF2's tests of this slab with Cl, CO and an adatom, a finer k-mesh than the energies' moved an energy of adsorption by up to 0.02 eV (1.2%), a wider cell (where the site was the same) by 0.01 eV (0.7%), and more held layers by 0.02 eV (0.9%), where the percentages are of those energies' mean size. r²SCAN+rVV10 makes the clean slab a stronger magnet than rev-vdW-DF2 does (1.80 μB an atom against 1.67), and can stand apart on it: counted from CH₄ and H₂, it puts a C atom 0.67 eV higher, against at most 0.13 on the pure metals without spin.", "method": "Plane-wave PAW DFT in our DFT code. rev-vdW-DF2 made the structures and vibrations, from starts that learned potentials proposed, and r²SCAN+rVV10, optB88-vdW and RPBE are single points on those structures. optB88-vdW is close kin to rev-vdW-DF2, so their agreement shows little, and RPBE has no dispersion, so it binds large fragments too weakly. A star marks what is adsorbed. Each fragment is alone in its cell on a clean face, where a film that grows is crowded and rough. Energies are electronic, with no zero-point energy unless they say so. The slab is Co64, with its lowest 32 atoms held, in a cell of 0.85 nm² by 20 Å, with a dipole correction. Its k-mesh is 2×2 shifted for structures and 3×3 shifted for energies, which are extrapolated from a Gaussian smearing of 0.2 eV. Each energy had a search for lower electronic states. rev-vdW-DF2's also tested for a magnet, and the other methods have spin only where it found one. Wavenumbers are with the slab held still, so by the reduced mass the stretch of a bond to one of its atoms is too low, by up to about half where that atom is much the lighter. Reactants and products are each at their lowest found, and apart, from runs that aren't among those timed here. Atoms count as bonded within 1.22 times the sum of their covalent radii plus 0.1 Å, and hollows of different stacking aren't told apart.", "search": "The learned potential PET-MAD began 18 scans and 40 guesses with the bonds half made, and refined the lowest, which it also tried at 24 other places. Another learned potential climbed from 32 copies of the lowest tops. DFT tried 2 of the lowest paths, and a lower one may exist. Moves between sites and conformers are taken to be faster than the step. One calculator jumped between all these structures, which is the likely cause of any warning on its trajectory's energy.", "known_errors": ["Against 15 barriers of small molecules on Ru, Rh, Ir and NiAl, derived from measurements (three are those of functionals that match molecular beams, one of them RPBE), the mean absolute error was 0.41 eV (46% of the mean size) in rev-vdW-DF2, 0.50 (55%) in r²SCAN+rVV10, 0.35 (39%) in optB88-vdW and 0.16 (18%) in RPBE. On average rev-vdW-DF2 put the 7 from the gas 0.56 eV (77%) too low, the 5 splittings on the surface 0.29 eV (31%) too low and the 3 recombinations 0.28 eV (22%) too high. In rev-vdW-DF2, 29 differences between them of over 0.2 eV (0.87 on average) were 58% off, and 86% had the right sign. So rev-vdW-DF2 missed our pass mark (0.2 eV and 25%, with differences under 50% off and 85% right in sign). RPBE met it. Trends between faces are barely tested. No measured case had a halogen, a precursor or a large ligand, or was on Mo or a silicide.", "A random 162 steps were searched again on PET-MAD alone, about three times as hard and from another seed. In rev-vdW-DF2 its top was over 0.1 eV lower (about 14% of a typical barrier) in 24, and that much higher in 11. Only 10 of the lower ones were converged saddles that lead to the products, and those were at most 0.5 eV lower.", "As a test of the program alone, VASP made r²SCAN+rVV10 single points on the same structures for 1099 steps of smaller fragments without spin. Its barriers differed from our DFT code's by a mean 0.004 eV (0.6% of their mean size), and by at most 0.03."], "outcome": "The top is a saddle that was converged on DFT's forces, with a negative curvature along its mode. DFT relaxations from its two sides gave the structures before and after it. Those could stop at 0.05 eV/Å, so either may be a shelf and no true minimum.", "top_above_the_reactants_eV": {"rev-vdW-DF2": 0.97, "r²SCAN+rVV10": 0.91, "optB88-vdW": 0.95, "RPBE": 1.22, "range": "0.31 eV, 31% of their mean size (0.06 eV without RPBE)"}, "reaction_energy_eV": {"rev-vdW-DF2": -1.62, "r²SCAN+rVV10": -1.59, "optB88-vdW": -1.66, "RPBE": -1.24, "range": "0.42 eV, 27% of their mean size (0.07 eV without RPBE)", "signs": "agree"}, "rates": {"about": "By transition-state theory, at kT/h over the highest in free energy of the top and the two sides, with no tunnelling, diffusion or count of equivalent paths. Where two fragments meet, a constant is per site, and is to be multiplied by both coverages. The adsorbate's atoms vibrate harmonically on a rigid slab, with imaginary modes and those under 50 cm⁻¹ raised to that, which understates the entropy of what is loosely bound.", "°C": [200, 300, 400], "forward": {"rev-vdW-DF2_zero_point_change_to_the_top_eV": -0.06, "rev-vdW-DF2_prefactor_over_the_top_at_300_°C_per_s": "3.9e+12", "log10_rate_constant_per_s": {"rev-vdW-DF2": [2.9, 4.6, 5.8], "r²SCAN+rVV10": [3.5, 5.1, 6.3], "optB88-vdW": [3.1, 4.8, 6.0], "RPBE": [0.2, 2.4, 3.9], "range": [3.3, 2.7, 2.4], "range_without_RPBE": [0.6, 0.5, 0.5]}}, "backward": {"rev-vdW-DF2_zero_point_change_to_the_top_eV": -0.06, "rev-vdW-DF2_prefactor_over_the_top_at_300_°C_per_s": "1.9e+13", "log10_rate_constant_per_s": {"rev-vdW-DF2": [-13.8, -9.0, -5.6], "r²SCAN+rVV10": [-12.8, -8.2, -4.9], "optB88-vdW": [-14.0, -9.2, -5.8], "RPBE": [-12.4, -7.9, -4.7], "range": [1.6, 1.3, 1.1], "range_without_RPBE": [1.2, 1.0, 0.9]}}}, "in_rev-vdW-DF2": {"apart": {"NO*": "N to 3 Co", "N*": "N to 3 Co", "O*": "O to 3 Co"}, "along_the_path": {"before": {"eV_against_the_top_on_the_structures_mesh": -0.93, "parting_N1–O2_Å": 1.22, "bonded": "N to 3 Co"}, "top": {"eV_against_the_top_on_the_structures_mesh": 0.0, "parting_N1–O2_Å": 1.62, "bonded": "N to 3 Co; O to 2 Co"}, "after": {"eV_against_the_top_on_the_structures_mesh": -2.37, "parting_N1–O2_Å": 2.78, "bonded": "N to 3 Co; O to 3 Co"}}, "at_the_top": {"bonds_to_the_slab_Å": {"N1–Co(s)": [1.76, 1.86, 1.92], "O2–Co(s)": [1.92, 1.93]}, "own_bonds_Å": {"N1–O2": 1.62}, "bader_charge_e": -1.19, "bader_charges_e": {"N1": -0.57, "O2": -0.62}, "work_function_eV": {"clean": 5.21, "with_it": 5.42}, "d_band_centre_of_the_bonded_atoms_when_clean_eV": -1.39, "moment_of_the_cell_μB": {"clean": 106.89, "with_it": 105.08}, "largest_move_of_a_slab_atom_Å": 0.17, "wavenumbers_cm-1": "523i 204 260 364 476 529", "structure_Å": "N1 0.00 0.00 1.11; O2 -1.56 0.11 1.54; Co(s) -1.14 -1.00 0.03; Co(s) 1.37 -0.90 0.11; Co(s) 0.18 1.35 0.00; Co(s) -2.29 1.24 0.16"}}, "run_times": ["a search for a fragment's poses with the learned potential PET-MAD (66 atoms): 160 s on 16 vCPUs (AMD EPYC).", "a search for a step's saddles with the learned potential PET-MAD (66 atoms): 710 s on 16 vCPUs (Intel Xeon).", "rev-vdW-DF2 search for a saddle and its ends in our DFT code, with the learned potential PET-MAD choosing the steps (66 atoms): 812 s on 16 vCPUs (AMD EPYC).", "rev-vdW-DF2 relaxation of a slab in our DFT code (64 atoms): 82 s on 16 vCPUs (Intel Xeon).", "rev-vdW-DF2 single point on a slab in our DFT code, with a search for lower electronic states, 3 runs (64 to 66 atoms): 163 to 259 s each on 16 vCPUs (AMD EPYC, Intel Xeon).", "r²SCAN+rVV10 single point on a slab in our DFT code, with a search for lower electronic states, 2 runs (64 to 66 atoms): 273 to 1,116 s each on 16 vCPUs (AMD EPYC, Intel Xeon).", "optB88-vdW single point on a slab in our DFT code, with a search for lower electronic states, 2 runs (64 to 66 atoms): 120 to 295 s each on 16 vCPUs (AMD EPYC, Intel Xeon).", "RPBE single point on a slab in our DFT code, with a search for lower electronic states, 2 runs (64 to 66 atoms): 126 to 286 s each on 16 vCPUs (AMD EPYC, Intel Xeon).", "searches for saddles and their ends with a learned potential, and not DFT (66 atoms): 15 s on one shared H100.", "rev-vdW-DF2 force constants of an adsorbate by finite differences in our DFT code (66 atoms): 230 s on 16 vCPUs (Intel Xeon)."]}